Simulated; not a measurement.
{"molecule": "Cr(CO)4(NH3)", "what": "How amminetetracarbonylchromium ionises, takes up an electron and breaks into ions, in the gas", "formula": "C4H3CrNO4", "ligands": {"CO": "carbonyl", "NH3": "ammine"}, "about": "Each species is calculated as one molecule in vacuum, in its lowest form found. Molecules are chosen to fill series, and some have never been made.", "series": ["The ions of M(CO)4(NH3), in the gas", "The ions of Cr(CO)4L (L neutral), in the gas", "Ions by the loss of CO from M(CO)4(NH3), in the gas", "Ions by the loss of CO from Cr(CO)4L (L neutral), in the gas", "Ions by the loss of NH3 from M(CO)4(NH3), in the gas", "Ions by the loss of L from Cr(CO)4L (L neutral), in the gas"], "method": {"program": "PySCF 2.15.1, with density fitting. Our own code converges most of its orbitals, by direct minimisation, moves the atoms, and does some of its sums in a faster order.", "structures": "Relaxed in ωB97X-D3(BJ) and def2-TZVP (def2-SVP on C and H past 12 atoms), with core potentials beyond Kr, and with diffuse s and p functions for an anion. Differences of its forces gave the harmonic vibrations. Hirshfeld's charges and spins rest on spherical, spin-restricted Hartree–Fock atoms in their ground configurations, with fractional fillings.", "search": "A neutral's shapes, conformers and spins were searched with the learned potential OrbMol-v2, and then with DFT. Each ion was relaxed in its likely spins, first in def2-SVP, from the neutral's structure, from forms that the potential proposed and, with up to 8 atoms, from stretched and bent ones. It's the lowest form that any start reached, even if its bonds changed. Other isomers weren't searched for, and may lie lower.", "energies": "Differences of single points on those structures, with all electrons and scalar relativity (X2C), in x2c-TZVPPall with diffuse s, p and d functions (on H, x2c-TZVPall with a diffuse s). Each electronic state is the lowest found in ωB97X-D3(BJ), and the other methods start from it. Open shells are unrestricted, and so is a singlet where that was found to lower it. The main method is ωB97M-V, whose VV10 term is added after convergence, and B2GP-PLYP is a double hybrid. Each species has the spin that is lowest in ωB97M-V, unless all three other functionals put another lower. PBE0, and r²SCAN more so, tend to spread a hole or an extra electron too widely, which makes such ions too stable. An anion counts only if it holds its electron, in ωB97M-V and at its own structure, since the energy of one that doesn't depends on the basis.", "shared_terms": "Every method's value includes the same spin–orbit shift, from two-component X2C with Boettger's screening, in a split-valence basis, with 30% exact and 70% non-collinear Slater exchange, whose spin part is scaled where a transition metal's spin would otherwise change. In tests that scaling itself lowered a state by up to 0.14 eV (2% of an ionisation energy), and which states had it isn't recorded. The shift can also miss much of a degenerate level's lowering, which matters most in small radicals of heavy metals. Adiabatic values and thresholds are for 0 K, with the same unscaled zero-point energies. Vertical ones have none. An affinity is positive where the anion lies below the neutral.", "neutrals_whose_search_was_refined_in_PBE0-D3(BJ)_in_dft": ["Cr(CO)4(NH3)", "CO", "Cr(CO)4", "NH3"]}, "checks_against_measurements": ["On 24 measured vertical ionisation energies of transition metals' compounds (d⁰ and d¹⁰ halides and oxides, metallocenes and two carbonyls), ωB97M-V is off by a mean of 0.22 eV (2.3%), which passes the limit of 5% that was set beforehand, as do its trends. It had no case like this one, so this counts as unchecked.", "On 23 measured adiabatic ionisation energies of transition metals' compounds (small oxides, carbonyls, Cp compounds and three monofluorides), ωB97M-V is off by a mean of 0.22 eV (2.9%), which passes the limit of 5% that was set beforehand, as do its trends. It had no case like this one, so this counts as unchecked.", "On 36 measured adiabatic electron affinities of transition metals' compounds (mostly oxides and carbonyls, with only two halides), ωB97M-V is off by a mean of 0.20 eV (9.8%), which passes the limit of 12% that was set beforehand, as do its trends. It had no case like this one, so this counts as unchecked.", "On 14 measured vertical detachment energies (two thirds of them of metal halides' closed-shell anions), ωB97M-V is off by a mean of 0.13 eV (2.7%), but that is too few to judge. It gave no value for 1 more. Its mean signed error is -2.0%, and its largest is 0.22 eV. Its differences between related molecules are 17% off, and 5 of the 5 that are clearly not zero have the right sign. The other methods' mean errors are PBE0-D3(BJ) 11.1% on 14, r²SCAN-D4 15.0% on 14, B2GP-PLYP-D3(BJ) 5.4% on 14, CCSD(T) 1.2% on 14.", "On 16 measured thresholds of dissociative ionisation (of halomethanes, three hydrides and three carbonyls), ωB97M-V is off by a mean of 0.25 eV (2.1%), which passes the limit of 3% that was set beforehand, as do its trends. It had no case like this one, so this counts as unchecked.", "Vertical affinities and the other thresholds have no check of their own."], "check_of_the_search": "120 of these molecules, of up to 25 atoms, were drawn at random and calculated again from other starts, with twice the search. Of 63 main-group ones, 59 kept their ionisation energies and adiabatic affinity within 0.05 eV (about 0.5% of an ionisation energy), and in 1 a value changed by over 0.2 eV or only one search found the ion. Of 57 with a transition metal, 54 kept their ionisation energies and adiabatic affinity within 0.05 eV (about 0.5% of an ionisation energy), and in none a value changed by over 0.2 eV or only one search found the ion.", "check_in_a_second_code": "Psi4 1.11 repeated ωB97M-V's single points for 56 small molecules drawn at random, from its own first guess and with no search for the electronic state. Of 99 adiabatic ionisation energies and affinities, 88 agree within 0.02 eV (about 0.2% of an ionisation energy, or 1% of an affinity), and 9 differ by over 0.1 eV. In 8 of those Psi4's total energies are the higher, as they would be if it stopped in a higher state. The median difference is 0.3 meV. ", "doubts": ["Some of these results are doubtful; see the notes after them."], "ionisation": {"vertical_ionisation_energy": {"eV": {"ωB97M-V": 7.12, "PBE0-D3(BJ)": 7.36, "r²SCAN-D4": 7.59, "B2GP-PLYP-D3(BJ)": 8.3}, "agreement": "They agree on its sign, and span 1.18 eV (17% of ωB97M-V's).", "of_which_eV": {"spin–orbit": 0.0}}, "adiabatic_ionisation_energy": {"eV": {"ωB97M-V": 6.4, "PBE0-D3(BJ)": 6.83, "r²SCAN-D4": 7.41, "B2GP-PLYP-D3(BJ)": 8.35}, "agreement": "They agree on its sign, and span 1.95 eV (30% of ωB97M-V's).", "of_which_eV": {"zero-point": -0.07, "spin–orbit": 0.0}}, "the_ion's_relaxation_from_the_neutral's_structure_in_ωB97M-V_eV": -0.66, "the_orbital_that_is_emptied_in_ωB97M-V": {"percent_on": {"Cr 3d": 68, "O 2p": 16, "C 2p": 12}, "rms_radius_Å": 1.6, "without_that_electron_it_is_a": "doublet"}}, "attachment": {"vertical_electron_affinity": {"eV": {"ωB97M-V": 0.71, "PBE0-D3(BJ)": 0.97, "r²SCAN-D4": 1.1, "B2GP-PLYP-D3(BJ)": 0.91}, "agreement": "They agree on its sign, and span 0.39 eV (55% of ωB97M-V's).", "of_which_eV": {"spin–orbit": 0.0}}, "adiabatic_electron_affinity": {"eV": {"ωB97M-V": 0.93, "PBE0-D3(BJ)": 1.21, "r²SCAN-D4": 1.4, "B2GP-PLYP-D3(BJ)": 1.18}, "agreement": "They agree on its sign, and span 0.47 eV (51% of ωB97M-V's).", "of_which_eV": {"zero-point": 0.04, "spin–orbit": 0.0}}, "anion's_vertical_detachment_energy": {"eV": {"ωB97M-V": 1.3, "PBE0-D3(BJ)": 1.54, "r²SCAN-D4": 1.64, "B2GP-PLYP-D3(BJ)": 1.5}, "agreement": "They agree on its sign, and span 0.34 eV (26% of ωB97M-V's).", "of_which_eV": {"spin–orbit": 0.0}}, "the_ion's_relaxation_from_the_neutral's_structure_in_ωB97M-V_eV": -0.18, "the_extra_electron's_orbital_in_the_relaxed_anion_in_ωB97M-V": {"percent_on": {"Cr 3d": 38, "C 2p": 34, "O 2p": 14, "beyond the free atoms' filled and partly filled shells": 7}, "rms_radius_Å": 1.9, "without_that_electron_it_is_a": "singlet"}}, "breaking": {"a_threshold_is": "The least energy that an electron has to bring, for two parts at rest in their lowest forms. An ion can appear later than that, since no barrier or rate of breaking is calculated, and attachment happens only at the molecule's resonances, which aren't calculated either. A negative threshold means that the step gives out energy. To break a bond into neutrals or an ion pair, an electron usually has to excite the molecule first, which can take several eV more than the energy given. Only the breaks that are listed were calculated, and another, such as one within a ligand or the loss of H2 or HX, may need less.", "breaks": [{"parts": [{"species": "Cr(CO)3(NH3)", "name": "amminetricarbonylchromium", "spins": {"Cr(CO)3(NH3)": "singlet", "Cr(CO)3(NH3)⁺": "sextet", "Cr(CO)3(NH3)⁻": "doublet"}, "in_ωB97M-V_eV": {"adiabatic ionisation energy": 5.54, "adiabatic electron affinity": 0.43}}, {"species": "CO", "name": "carbon monoxide", "spins": {"CO": "singlet", "CO⁺": "doublet"}, "in_ωB97M-V_eV": {"adiabatic ionisation energy": 14.21}, "notes": ["No form of CO⁻ was found that holds its electron and lies less than 1 eV above CO, in ωB97X-D3(BJ) and without zero-point energy."]}], "thresholds": [{"bond dissociation energy at 0 K": "Cr(CO)4(NH3) → Cr(CO)3(NH3) + CO", "eV": {"ωB97M-V": 1.36, "PBE0-D3(BJ)": 1.63, "r²SCAN-D4": 1.76, "B2GP-PLYP-D3(BJ)": 1.74}, "agreement": "They agree on its sign, and span 0.40 eV (29% of ωB97M-V's).", "of_which_eV": {"zero-point": -0.09, "spin–orbit": 0.0}}, {"dissociative ionisation": "e⁻ + Cr(CO)4(NH3) → Cr(CO)3(NH3)⁺ + CO + 2 e⁻", "eV": {"ωB97M-V": 6.9, "PBE0-D3(BJ)": 7.66, "r²SCAN-D4": 8.53, "B2GP-PLYP-D3(BJ)": 8.9}, "agreement": "They agree on its sign, and span 2.00 eV (29% of ωB97M-V's).", "of_which_eV": {"zero-point": -0.2, "spin–orbit": 0.0}, "dissociation_energy_of_Cr(CO)4(NH3)⁺_into_these_in_ωB97M-V_eV": 0.5}, {"dissociative ionisation": "e⁻ + Cr(CO)4(NH3) → Cr(CO)3(NH3) + CO⁺ + 2 e⁻", "eV": {"ωB97M-V": 15.58, "PBE0-D3(BJ)": 15.61, "r²SCAN-D4": 15.59, "B2GP-PLYP-D3(BJ)": 15.77}, "agreement": "They agree on its sign, and span 0.19 eV (1% of ωB97M-V's).", "of_which_eV": {"zero-point": -0.08, "spin–orbit": 0.0}, "dissociation_energy_of_Cr(CO)4(NH3)⁺_into_these_in_ωB97M-V_eV": 9.18}, {"dissociative attachment": "e⁻ + Cr(CO)4(NH3) → Cr(CO)3(NH3)⁻ + CO", "eV": {"ωB97M-V": 0.93, "PBE0-D3(BJ)": 0.88, "r²SCAN-D4": 0.86, "B2GP-PLYP-D3(BJ)": 2.3}, "agreement": "They agree on its sign, and span 1.44 eV (155% of ωB97M-V's).", "of_which_eV": {"zero-point": -0.13, "spin–orbit": 0.0}, "dissociation_energy_of_Cr(CO)4(NH3)⁻_into_these_in_ωB97M-V_eV": 1.86}, {"ion pair": "e⁻ + Cr(CO)4(NH3) → Cr(CO)3(NH3)⁻ + CO⁺ + e⁻", "eV": {"ωB97M-V": 15.14, "PBE0-D3(BJ)": 14.86, "r²SCAN-D4": 14.7, "B2GP-PLYP-D3(BJ)": 16.32}, "agreement": "They agree on its sign, and span 1.62 eV (11% of ωB97M-V's).", "of_which_eV": {"zero-point": -0.13, "spin–orbit": 0.0}}]}, {"parts": [{"species": "Cr(CO)4", "name": "tetracarbonylchromium", "spins": {"Cr(CO)4": "singlet", "Cr(CO)4⁺": "sextet", "Cr(CO)4⁻": "doublet"}, "in_ωB97M-V_eV": {"adiabatic ionisation energy": 6.25, "adiabatic electron affinity": 1.51}}, {"species": "NH3", "name": "ammonia", "spins": {"NH3": "singlet", "NH3⁺": "doublet"}, "in_ωB97M-V_eV": {"adiabatic ionisation energy": 10.12}, "notes": ["No form of NH3⁻ was found that holds its electron and lies less than 1 eV above NH3, in ωB97X-D3(BJ) and without zero-point energy."]}], "thresholds": [{"bond dissociation energy at 0 K": "Cr(CO)4(NH3) → Cr(CO)4 + NH3", "eV": {"ωB97M-V": 1.28, "PBE0-D3(BJ)": 1.37, "r²SCAN-D4": 1.43, "B2GP-PLYP-D3(BJ)": 1.58}, "agreement": "They agree on its sign, and span 0.30 eV (23% of ωB97M-V's).", "of_which_eV": {"zero-point": -0.11, "spin–orbit": 0.0}}, {"dissociative ionisation": "e⁻ + Cr(CO)4(NH3) → Cr(CO)4⁺ + NH3 + 2 e⁻", "eV": {"ωB97M-V": 7.53, "PBE0-D3(BJ)": 8.26, "r²SCAN-D4": 9.12, "B2GP-PLYP-D3(BJ)": 9.48}, "agreement": "They agree on its sign, and span 1.95 eV (26% of ωB97M-V's).", "of_which_eV": {"zero-point": -0.25, "spin–orbit": 0.0}, "dissociation_energy_of_Cr(CO)4(NH3)⁺_into_these_in_ωB97M-V_eV": 1.13}, {"dissociative ionisation": "e⁻ + Cr(CO)4(NH3) → Cr(CO)4 + NH3⁺ + 2 e⁻", "eV": {"ωB97M-V": 11.39, "PBE0-D3(BJ)": 11.39, "r²SCAN-D4": 11.36, "B2GP-PLYP-D3(BJ)": 11.63}, "agreement": "They agree on its sign, and span 0.27 eV (2% of ωB97M-V's).", "of_which_eV": {"zero-point": -0.16, "spin–orbit": 0.0}, "dissociation_energy_of_Cr(CO)4(NH3)⁺_into_these_in_ωB97M-V_eV": 4.99}, {"dissociative attachment": "e⁻ + Cr(CO)4(NH3) → Cr(CO)4⁻ + NH3", "eV": {"ωB97M-V": -0.23, "PBE0-D3(BJ)": -0.44, "r²SCAN-D4": -0.59, "B2GP-PLYP-D3(BJ)": -0.15}, "agreement": "They agree on its sign, and span 0.44 eV (191% of ωB97M-V's).", "of_which_eV": {"zero-point": -0.14, "spin–orbit": 0.0}, "dissociation_energy_of_Cr(CO)4(NH3)⁻_into_these_in_ωB97M-V_eV": 0.69}, {"ion pair": "e⁻ + Cr(CO)4(NH3) → Cr(CO)4⁻ + NH3⁺ + e⁻", "eV": {"ωB97M-V": 9.89, "PBE0-D3(BJ)": 9.57, "r²SCAN-D4": 9.35, "B2GP-PLYP-D3(BJ)": 9.9}, "agreement": "They agree on its sign, and span 0.55 eV (6% of ωB97M-V's).", "of_which_eV": {"zero-point": -0.19, "spin–orbit": 0.0}}]}], "notes": ["In ωB97M-V the lowest dissociative ionisation here is e⁻ + Cr(CO)4(NH3) → Cr(CO)3(NH3)⁺ + CO + 2 e⁻, at 6.90 eV. It's the lowest in the other methods too.", "In ωB97M-V the lowest dissociative attachment here is e⁻ + Cr(CO)4(NH3) → Cr(CO)4⁻ + NH3, at -0.23 eV. It's the lowest in the other methods too."]}, "structures": [{"species": "Cr(CO)4(NH3)", "spin": "singlet", "in_ωB97X-D3(BJ)": {"parts": [{"part": "Cr", "count": 1, "Hirshfeld_charge_e": 0.27}, {"part": "CO", "count": 2, "distances_Å": {"Cr–C": 1.901}, "Hirshfeld_charge_e": -0.1}, {"part": "CO", "count": 1, "distances_Å": {"Cr–C": 1.829}, "Hirshfeld_charge_e": -0.16}, {"part": "CO", "count": 1, "distances_Å": {"Cr–C": 1.846}, "Hirshfeld_charge_e": -0.15}, {"part": "NH3", "count": 1, "distances_Å": {"Cr–N": 2.176}, "Hirshfeld_charge_e": 0.24}], "angles_degrees": {"C–Cr–C": [88, 91, 173], "C–Cr–N": [93, 108, 160]}, "zero_point_energy_eV": 1.967, "atoms_Å": "Cr 0.000 0.000 0.000; C -0.726 1.720 -0.358; O -1.265 2.702 -0.605; C 0.541 -1.802 0.270; O 0.758 -2.922 0.397; C -1.619 -0.453 0.721; O -2.635 -0.734 1.192; C -0.562 -0.504 -1.685; O -0.910 -0.818 -2.738; N 1.275 0.744 1.599; H 1.563 1.714 1.515; H 0.673 0.683 2.415; H 2.101 0.188 1.797"}}, {"species": "Cr(CO)4(NH3)⁺", "spin": "quartet", "⟨S²⟩_in_ωB97M-V": 3.82, "spins_relaxed": ["doublet", "quartet"], "electronic_energies_of_other_low_spins_over_this_one_eV": {"doublet": {"ωB97M-V": 0.19, "PBE0-D3(BJ)": 0.2, "r²SCAN-D4": -0.01, "B2GP-PLYP-D3(BJ)": -0.24}}, "starts_relaxed": {"by the learned potential": 54, "by DFT": 6}, "in_ωB97X-D3(BJ)": {"parts": [{"part": "Cr", "count": 1, "Hirshfeld_charge_e": 0.34, "Hirshfeld_spin": 2.67}, {"part": "CO", "count": 4, "distances_Å": {"Cr–C": 2.026}, "Hirshfeld_charge_e": 0.1, "Hirshfeld_spin": 0.07}, {"part": "NH3", "count": 1, "distances_Å": {"Cr–N": 2.213}, "Hirshfeld_charge_e": 0.28, "Hirshfeld_spin": 0.07}], "angles_degrees": {"C–Cr–C": [88, 160, 161], "C–Cr–N": [99, 100]}, "zero_point_energy_eV": 1.902, "atoms_Å": "Cr 0.000 0.000 0.000; C -0.836 0.164 -1.838; O -1.302 0.253 -2.861; C 1.628 -0.830 -0.876; O 2.530 -1.297 -1.365; C 1.147 0.413 1.618; O 1.783 0.643 2.521; C -1.328 1.379 0.662; O -2.070 2.143 1.035; N -0.990 -1.842 0.724; H -1.606 -1.673 1.517; H -1.566 -2.289 0.013; H -0.326 -2.550 1.032"}}, {"species": "Cr(CO)4(NH3)⁻", "spin": "doublet", "⟨S²⟩_in_ωB97M-V": 0.77, "spins_relaxed": ["doublet", "quartet"], "starts_relaxed": {"by the learned potential": 36, "by DFT": 5}, "in_ωB97X-D3(BJ)": {"parts": [{"part": "Cr", "count": 1, "Hirshfeld_charge_e": 0.11, "Hirshfeld_spin": 0.48}, {"part": "CO", "count": 2, "distances_Å": {"Cr–C": 1.873}, "Hirshfeld_charge_e": -0.32, "Hirshfeld_spin": 0.23}, {"part": "CO", "count": 1, "distances_Å": {"Cr–C": 1.808}, "Hirshfeld_charge_e": -0.34, "Hirshfeld_spin": 0.0}, {"part": "CO", "count": 1, "distances_Å": {"Cr–C": 1.817}, "Hirshfeld_charge_e": -0.31, "Hirshfeld_spin": 0.02}, {"part": "NH3", "count": 1, "distances_Å": {"Cr–N": 2.206}, "Hirshfeld_charge_e": 0.18, "Hirshfeld_spin": 0.04}], "angles_degrees": {"C–Cr–C": [87, 92, 98, 163], "C–Cr–N": [91, 98, 170]}, "zero_point_energy_eV": 1.93, "atoms_Å": "Cr 0.000 0.000 0.000; C -0.501 1.723 -0.538; O -0.894 2.763 -0.902; C 0.831 -1.676 0.088; O 1.271 -2.761 0.119; C -1.409 -0.356 1.076; O -2.341 -0.600 1.746; C -0.886 -0.613 -1.463; O -1.472 -1.010 -2.396; N 1.368 0.817 1.526; H 2.255 1.072 1.108; H 0.957 1.638 1.951; H 1.531 0.120 2.242"}}], "notes_on_the_results": {"doubts": ["ωB97M-V lies 0.76 eV outside the other functionals' range for e⁻ + Cr(CO)4(NH3) → Cr(CO)3(NH3)⁺ + CO + 2 e⁻ (and over 0.3 eV for the adiabatic ionisation energy and 1 more threshold), so the main value is unsure. In smaller compounds of transition metals where it did so, CCSD(T) usually lay towards the others.", "The double hybrid lies 1.37 eV outside the other functionals' range for e⁻ + Cr(CO)4(NH3) → Cr(CO)3(NH3)⁻ + CO (and over 0.6 eV for the vertical ionisation energy, the adiabatic ionisation energy and 1 more threshold). Either side may be wrong, as where one determinant describes a species badly.", "The methods disagree on the spin of Cr(CO)4(NH3)⁺: the doublet is lower in B2GP-PLYP-D3(BJ), by up to 0.24 eV. The relaxed Cr(CO)4(NH3)⁺ is taken as the quartet in every method.", "In the reference determinant of B2GP-PLYP-D3(BJ), Cr(CO)4(NH3)⁺ is a mixture of spins (⟨S²⟩ is 4.08, against 3.75 for a pure quartet), which makes B2GP-PLYP-D3(BJ) less sure.", "The methods disagree on the spin of Cr(CO)3(NH3)⁺: the quartet is lower in r²SCAN-D4, by up to 0.02 eV. The relaxed Cr(CO)3(NH3)⁺ is taken as the sextet in every method.", "In the reference determinant of B2GP-PLYP-D3(BJ), Cr(CO)3(NH3)⁻ is a mixture of spins (⟨S²⟩ is 1.63, against 0.75 for a pure doublet), which makes B2GP-PLYP-D3(BJ) less sure.", "The methods disagree on the spin of Cr(CO)4⁺: the quartet is lower in PBE0-D3(BJ) and r²SCAN-D4, by up to 0.15 eV. The relaxed Cr(CO)4⁺ is taken as the sextet in every method.", "In the reference determinant of B2GP-PLYP-D3(BJ), Cr(CO)4⁻ is a mixture of spins (⟨S²⟩ is 0.96, against 0.75 for a pure doublet), which makes B2GP-PLYP-D3(BJ) less sure.", "In B2GP-PLYP-D3(BJ) the adiabatic ionisation energy is above the vertical one, by up to 0.12 eV in electronic energy, which a method's own lowest structures and states couldn't give. These are single points on ωB97X-D3(BJ)'s, so at least one of the two values is poor there."]}, "run_times": ["ωB97X-D3(BJ) relaxations of a neutral species, with its vibrations, and its single points in four functionals and with spin–orbit coupling, and its ions at that structure, its Hartree–Fock orbitals and its dipole in small fields, in PySCF, 3 runs (9 to 13 atoms): 1,516 to 1,941 s each on 8 vCPUs (AMD EPYC).", "search over the ions' shapes, conformers and spins, with the learned potential OrbMol-v2, 4 runs (4 to 13 atoms): 15 to 150 s each on 4 vCPUs (AMD EPYC, Intel Xeon).", "ωB97X-D3(BJ) relaxations of a cation, with its vibrations, and its single points in four functionals and with spin–orbit coupling, in PySCF, 3 runs (9 to 13 atoms): 1,440 to 1,890 s each on 8 vCPUs (AMD EPYC).", "ωB97X-D3(BJ) relaxations of an anion, with its vibrations, and its single points in four functionals and with spin–orbit coupling, in PySCF, 3 runs (9 to 13 atoms): 2,830 to 3,576 s each on 8 vCPUs (AMD EPYC, Intel Xeon).", "search over shapes, conformers and spins, with the learned potential OrbMol-v2 (11 atoms): 56 s on 4 vCPUs (AMD EPYC).", "ωB97X-D3(BJ) relaxations of a neutral species, with its vibrations, and its single points in four functionals and with spin–orbit coupling, and its ions at that structure, its Hartree–Fock orbitals and its dipole in small fields, in PySCF, 2 runs (2 to 4 atoms): 21 to 23 s each on 4 vCPUs (AMD EPYC).", "ωB97X-D3(BJ) relaxations of a cation, with its vibrations, and its single points in four functionals and with spin–orbit coupling, in PySCF, 2 runs (2 to 4 atoms): 26 to 30 s each on 4 vCPUs (AMD EPYC).", "ωB97X-D3(BJ) relaxations of an anion, in PySCF, 2 runs (2 to 4 atoms): 14 to 21 s each on 4 vCPUs (AMD EPYC)."]}